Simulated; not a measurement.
{"formula": "Ti2Br3Cl3", "space_group": "Pm", "property": "magnetic ground state among collinear orders", "method": {"name": "r²SCAN+U+rVV10 (U = 1.4 eV on Ti)", "program": "dft", "known_error": "On oxides and halides with a U in our tests, it told rightly whether a magnet has a net moment or is an antiferromagnet in 158 of 184, missed measured ordered moments by 0.3 μB on average, and gave an order to 10 of 11 that really have none. Its competing phases and elements may have used any of our builds. Put on one zero, their energies agreed within 0.13 meV per atom in nine of ten, but about one magnetic run in fifty ended in another state."}, "notes": ["The moments are spins alone, and a site's is that within a sphere whose radius is about 0.4 of its atom's shortest bond.", "In our tests on five chlorides and bromides, the gap in r²SCAN with a U was up to 1.5 eV too narrow.", "A U can give moments to a compound with one d electron that really has none, as it does the metal SrVO₃, and VO₂, whose ions really pair."], "caution": "Some of these results are doubtful; see the notes after them.", "structure": {"cell": {"a": 6.317, "b": 6.028, "c": 6.444, "beta": 118.72}, "sites": [["Ti", "2c", 0, 0.2516, 0], ["Br", "1a", 0.0134, 0, 0.6836], ["Br", "1a", 0.3256, 0, 0.3173], ["Br", "1b", 0.6725, 0.5, 0.6811], ["Cl", "1a", 0.7027, 0, 0.0064], ["Cl", "1b", 0.3009, 0.5, -0.0026], ["Cl", "1b", 0.9877, 0.5, 0.2925]], "relaxed_in": "r²SCAN+U+rVV10 (U = 1.4 eV on Ti)", "starting_structure": "a calculated one from the Open Quantum Materials Database"}, "values": {"magnetic_order": "antiferromagnetic", "kind_of_order_is_decided_in_this_method": true, "net_moment_μB_per_formula_unit": 0.0, "site_moments_μB": {"Ti": [0.75, -0.75]}, "list_of_orders": [{"order": "the ground state's order (spins opposed in all of the Ti–Ti pairs at 2.99 Å, all at 3.03 Å, none at 6.32 Å and all at 6.44 Å)", "energy_meV_per_magnetic_atom": -128}, {"order": "spins opposed in all of the Ti–Ti pairs at 2.99 Å, all at 3.03 Å, all at 6.32 Å and all at 6.44 Å", "energy_meV_per_magnetic_atom": -128}, {"order": "spins opposed in all of the Ti–Ti pairs at 2.99 Å, all at 3.03 Å, none at 6.32 Å and none at 6.44 Å", "energy_meV_per_magnetic_atom": -128}, {"order": "spins opposed in all of the Ti–Ti pairs at 2.99 Å, none at 3.03 Å, all at 6.32 Å and all at 6.44 Å", "energy_meV_per_magnetic_atom": -54}, {"order": "parallel spins", "energy_meV_per_magnetic_atom": 0}]}, "ground_state": {"method": "r²SCAN+U+rVV10", "program": "dft", "energy_above_hull_meV_per_atom": 28}, "notes_on_the_results": {"notes": ["By their coarse meshes of k-points, the list's energies can be several meV off.", "Spins are opposed in all of the Ti–Ti pairs at 2.99 Å and in all at 3.03 Å.", "This is the lowest state found from 34 collinear starts. The list's distances and energies, per Ti, are from rougher runs with fewer k-points, on one structure close to the final one. With the two compared states relaxed and with the full k-points, this state lies 77 meV per Ti below parallel spins. The list leaves out further states, from −49 up.", "Parallel spins gain 173 meV per Ti over the state without moments, to which they first led, when they are relaxed from the opposed order's symmetrised structure, with the net moment held at 2 μB in the primitive cell. That shifts atoms by up to 0.11 Å, and the gain includes any tilts or other moves that come with it. The comparison of the orders is with that state.", "The electrons with a U may settle in several states, and this is the lowest that a search found in this cell. A run that starts from free atoms' orbitals, with high parallel spins, ends instead in a metal. That lies 30 meV per atom above the lowest state that a search of the orbitals finds, with both on a starting guess that a learned potential had relaxed and DFT hadn't."]}}